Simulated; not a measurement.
{"formula": "MgAg3", "space_group": "I4/mmm", "property": "plasma frequency and Fermi velocity", "method": {"name": "r²SCAN", "program": "The DFT code and BoltzTraP2 26.3.1", "known_error": "In our tests on 28 metals, its plasma frequencies missed the measured ones by 13% in the median and were mostly too high, most of all in the magnets Fe and FeSn, at 1.7 and 2.6 times the measured."}, "notes": ["BoltzTraP2 interpolated the bands from 2397 irreducible k-points. The sums over the Fermi surface are at 300 K, without spin–orbit coupling. The plasma frequency is Drude's, unscreened. All electrons are taken to have one mean free path λ, which isn't calculated. Correlations that make electrons heavier are left out."], "structure": {"cell": {"a": 4.127, "c": 16.363}, "sites": [["Mg", "4e", 0, 0, 0.1265], ["Ag", "4c", 0, 0.5, 0], ["Ag", "4d", 0, 0.5, 0.25], ["Ag", "4e", 0, 0, 0.3761]], "relaxed_in": "r²SCAN", "starting_structure": "a calculated one from the Alexandria database"}, "values": {"plasma_frequency_eV": 7.46, "rms_fermi_velocity_1e5_m_per_s": 12.8, "resistivity_times_mean_free_path_1e-16_ohm_m2": 11.8, "lowest_plasma_frequency_eV": 6.2, "highest_plasma_frequency_eV": 8.02, "resistivity_times_mean_free_path_along_best_axis_1e-16_ohm_m2": 10.4, "resistivity_times_mean_free_path_along_worst_axis_1e-16_ohm_m2": 16.0}, "ground_state": {"method": "r²SCAN", "program": "dft", "energy_above_hull_meV_per_atom": 0, "magnetic_order": "none"}, "notes_on_the_results": {"notes": ["The plasma frequency is 8.02 eV in the ab plane and 6.20 along c, with a root mean square of 7.46. On their own k-mesh, these sums have 0.23 states per eV and atom at the Fermi level.", "The resistivity times λ is 10.4 × 10⁻¹⁶ Ω m² in the ab plane and 16.0 along c, with a harmonic mean of 11.8."]}, "run_times": {"this_property": ["r²SCAN single point with band energies, 2 runs (8 atoms, 400 k-points): 13 s (bands at 60 k-points) and 20 s (bands at 157 k-points) on 4 vCPUs (Intel Xeon).", "r²SCAN single point with band energies, 9 runs (8 atoms, 400 k-points): from 11 s to 24 s (both of those: bands at 320 k-points) on 16 vCPUs, summing to 2.4 min.", "BoltzTraP2, band interpolation and Boltzmann transport, 5 runs (8 atoms, 5 bands): from 11 s (157 irreducible k-points) to 46 s (2,397 irreducible k-points) on 4 vCPUs (Intel Xeon), summing to 98 s.", "Together these used 47 vCPU-minutes."]}}